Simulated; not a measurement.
{"formula": "LaNi2Zn3", "space_group": "P6/mmm", "property": "Bader charges", "method": {"name": "r²SCAN, with Bader's analysis of the density", "program": "our DFT code", "known_error": "In our tests on over 100 crystals, our DFT code's and VASP's mean charges of an element differed by 0.01 e in the median, and by about 0.3 e at most, in perchlorates, where our DFT code's match a calculation with all the electrons."}, "notes": ["A Bader charge is not an oxidation state: in a salt it's usually smaller, and in an alloy it also counts how the atoms share the space.", "Our own script averages the atoms' charges, and gives any maximum of the density on a bond between two like atoms of a non-metal or metalloid to those atoms.", "Electrons between the atoms, as in an electride, count as an atom's unless the density has a maximum there."], "caution": "The crystal's structure or ground state is in some doubt; see the notes after the results.", "values": {"mean_charges_e": {"La": 1.38, "Ni": -0.49, "Zn": -0.13}, "mean_basin_volumes_Å3": {"La": 21.6, "Ni": 14.8, "Zn": 15.2}}, "structure": {"cell": {"a": 5.266, "c": 4.031}, "sites": [["La", "1a", 0, 0, 0], ["Ni", "2c", "1/3", "2/3", 0], ["Zn", "3g", 0.5, 0, 0.5]], "relaxed_in": "r²SCAN", "starting_structure": "a calculated one from the Materials Project"}, "ground_state": {"method": "r²SCAN", "program": "our DFT code", "energy_above_hull_meV_per_atom": 14, "magnetic_order": "none"}, "notes_on_the_results": {"notes": ["The remaining notes are on the crystal's structure and ground state.", "The crystal lies 14 meV per atom above another structure of this formula, one built by analogy with a form of CaNi₂Zn₃, in space group P6/mmm too but with its atoms arranged differently."]}, "run_times": {"this_property": ["Our DFT code, r²SCAN single point with Bader charges (6 atoms, 1,200 k-points): 23 s on 4 vCPUs (AMD EPYC)."]}}